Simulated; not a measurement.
{"formula": "Na10O3Cl4", "space_group": "I4/mmm", "property": "effective masses", "method": {"name": "r²SCAN without spin–orbit coupling or phonons, as the bare bands' conductivity masses, averaged over each edge's carriers at 300 K", "program": "The DFT code and BoltzTraP2 26.3.1", "known_error": "We have no test on bands as narrow as its holes', whose masses depend strongly on the functional, and whose real carriers often hop as small polarons, while in our tests the electrons' masses of 12 semiconductors were 8% off HSE06's."}, "notes": ["A carrier's mass is the harmonic mean over directions.", "The distance to the next band is the least at one k-point, among the states within 0.1 eV of the edge.", "Values are capped at 50 mₑ. A heavier mass is only rough, and the interpolation's noise can make it far too light.", "The remaining notes are on the crystal's structure and ground state.", "The gap in r²SCAN is typically 20 to 30% too narrow, by our tests."], "caution": "Some of these results are doubtful; see the notes after them.", "values": {"electron_mass_mₑ": 0.41, "electron_masses_by_direction_mₑ": {"in the ab plane": 0.4, "along c": 0.42}, "electron_density_of_states_mass_mₑ": 0.4, "effective_density_of_conduction_states_at_300_K_per_cm3": 6.3e+18, "conduction_bottom_at": "Γ", "distance_to_the_next_conduction_band_eV": 0.62, "hole_mass_mₑ": 6.7, "hole_masses_by_direction_mₑ": {"in the ab plane": 4.5, "along c": "over 50"}, "hole_density_of_states_mass_mₑ": 10, "effective_density_of_valence_states_at_300_K_per_cm3": 8.1e+20, "valence_top_at": "Γ", "distance_to_the_next_valence_band_eV": 0.0}, "structure": {"cell": {"a": 4.445, "c": 31.977}, "sites": [["Na", "4c", 0, 0.5, 0], ["Na", "4e", 0, 0, 0.07], ["Na", "4e", 0, 0, 0.2098], ["Na", "8g", 0, 0.5, 0.1396], ["O", "2a", 0, 0, 0], ["O", "4e", 0, 0, 0.1401], ["Cl", "4e", 0, 0, 0.2948], ["Cl", "4e", 0, 0, 0.4303]], "relaxed_in": "r²SCAN", "starting_structure": "a calculated one from the Alexandria database"}, "ground_state": {"method": "r²SCAN", "program": "dft", "energy_above_hull_meV_per_atom": 11, "magnetic_order": "none"}, "notes_on_the_results": {"notes": ["Holes, whose edge lies at Γ: 4.50 mₑ in the ab plane and 410 along c, with a harmonic mean of 6.71. Their density-of-states mass, with all bands and valleys, is 10.1 mₑ. Two bands meet at the edge, to within 5 meV.", "A check of the slopes at some points suggests that the interpolation makes the holes about 9% too heavy."]}, "run_times": {"this_property": ["r²SCAN single point with band energies (17 atoms, 25 k-points, bands at 30 k-points): 26 s on 4 vCPUs (Intel Xeon).", "r²SCAN single point with band energies, 4 runs (17 atoms, 25 k-points): from 4 s (bands at 48 k-points) to 20 s (bands at 320 k-points) on 16 vCPUs, summing to 39 s.", "BoltzTraP2, band interpolation and Boltzmann transport (17 atoms, 11 bands, 128 irreducible k-points): 8 s on 4 vCPUs (AMD EPYC).", "Together these used 13 vCPU-minutes."]}}